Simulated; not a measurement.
{"series": "HfO2 with 2n La on cation sites and n anion vacancies, in a cell of 32 formula units, with the dopants filling adjacent cation planes in turn, normal to the polar phase's b axis, stress-free", "what_changes": "the number n", "about": "These values are gathered from the members' own records, and the series may have further members that aren't given here. A pair of members is compared in the methods that have both. The methods disagree on it if two put it in opposite orders, each by more than any stated margin, and it's otherwise too close to tell if one is within that margin. Signs are counted likewise. A percentage is null where the mean size is within the margin. Agreement between methods doesn't show that they're right.", "quantities": [{"quantity": "the monoclinic (P2₁/c) phase's energy over the polar phase's, in meV per formula unit", "methods_and_checks": ["DFT, from structures that the learned potential PET-MAD proposed. Each semilocal functional has its own relaxations, and any other method is a single point on those of r²SCAN+rVV10. The nearest checks against measurements follow, for r²SCAN+rVV10. The tetragonal phase's energy over the monoclinic's at 0 K, against the heats of that change in hot HfO2 and ZrO2: 28% too high on 2 values (mark 30%); the change is 98% off. This missed our marks. Whether the dopants with which one lab found a high remanent polarisation (Y, La, Sr, Ba, Nd, Sm and Er) favour polar over monoclinic HfO2, at 6.25%, more than those with a low one (Al, Ga, In, Mg, Co and Ni): 42 of 42 pairs go the right way. This met our marks. The order within either group wasn't tested. Which way HfO2's phases move with more Y, Sr, Ba, Mg or Ce, against experiment: 5 of 6 go the right way. This met our marks. The wrong one is Mg's."], "members": [{"member": "n = 0 (Hf32O64)", "r²SCAN+rVV10": -44.2, "r²SCAN": -61.7, "PBEsol": -60.8, "LDA": -49.6, "HSE06": -69.3, "RPA@r²SCAN": -45.1}, {"member": "n = 1 (Hf30La2O63)", "r²SCAN+rVV10": -22.4, "r²SCAN": -37.3, "PBEsol": -37.4, "LDA": -26.4, "HSE06": -43.9}, {"member": "n = 2 (Hf28La4O62)", "r²SCAN": -29.9, "PBEsol": -25.3, "LDA": -14.4, "HSE06": -36.8}]}, {"quantity": "the tetragonal (P4₂/nmc) phase's energy over the polar phase's, in meV per formula unit", "methods_and_checks": ["DFT, from structures that the learned potential PET-MAD proposed. Each semilocal functional has its own relaxations, and any other method is a single point on those of r²SCAN+rVV10. The nearest checks against measurements follow, for r²SCAN+rVV10. The tetragonal phase's energy over the monoclinic's at 0 K, against the heats of that change in hot HfO2 and ZrO2: 28% too high on 2 values (mark 30%); the change is 98% off. This missed our marks. Whether the dopants with which one lab found a high remanent polarisation (Y, La, Sr, Ba, Nd, Sm and Er) favour polar over monoclinic HfO2, at 6.25%, more than those with a low one (Al, Ga, In, Mg, Co and Ni): 42 of 42 pairs go the right way. This met our marks. The order within either group wasn't tested. Which way HfO2's phases move with more Y, Sr, Ba, Mg or Ce, against experiment: 5 of 6 go the right way. This met our marks. The wrong one is Mg's."], "members": [{"member": "n = 0 (Hf32O64)", "r²SCAN+rVV10": 81.3, "r²SCAN": 82.7, "PBEsol": 75.3, "LDA": 68.3, "HSE06": 77.2, "RPA@r²SCAN": 74.4}, {"member": "n = 1 (Hf30La2O63)", "note": "Its own record lists a doubt. The cell that is listed as tetragonal is so only on average. It has distorted with the cell's own period, and only 27% of the Hf and Zr that could have eight bonds keep them. An undistorted tetragonal phase would lie higher.", "r²SCAN+rVV10": 30.1, "r²SCAN": 31.1, "PBEsol": 25.7, "LDA": 19.4, "HSE06": 27.0}, {"member": "n = 2 (Hf28La4O62)", "note": "Its own record lists a doubt. The cell that is listed as tetragonal is so only on average. It has distorted with the cell's own period, and only 33% of the Hf and Zr that could have eight bonds keep them. An undistorted tetragonal phase would lie higher.", "r²SCAN": -6.4, "PBEsol": -11.3, "LDA": -20.8, "HSE06": -9.1}]}, {"quantity": "the polar phase's gap, in eV", "methods_and_checks": ["DFT, from structures that the learned potential PET-MAD proposed. Each semilocal functional has its own relaxations, and any other method is a single point on those of r²SCAN+rVV10. The gap counts a defect's level. The nearest checks against measurements follow. The HSE06 gap, against a film of Hf0.5Zr0.5O2: 6% too high on 1 value (mark 10%). This met our marks."], "members": [{"member": "n = 0 (Hf32O64)", "r²SCAN+rVV10": 4.98, "r²SCAN": 4.98, "PBEsol": 4.38, "LDA": 4.37, "HSE06": 6.14, "G₀W₀@r²SCAN": 6.47}, {"member": "n = 1 (Hf30La2O63)", "r²SCAN+rVV10": 3.97, "r²SCAN": 4.04, "PBEsol": 3.52, "LDA": 3.47, "HSE06": 5.06}, {"member": "n = 2 (Hf28La4O62)", "r²SCAN+rVV10": 3.8, "r²SCAN": 3.9, "PBEsol": 3.48, "LDA": 3.42, "HSE06": 4.97}], "agreement": {"margin": 0.03, "all methods": {"on_each_member's_sign": {"agree": 3, "disagree": 0}, "on_each_pair's_order": {"agree": 3, "disagree": 0}}, "r²SCAN against r²SCAN+rVV10": {"on_each_member's_sign": {"agree": 3, "disagree": 0}, "on_each_pair's_order": {"agree": 3, "disagree": 0}, "mean_difference": 0.0567, "mean_absolute_difference_as_percent_of_the_mean_size": 1.3, "mean_absolute_difference_in_changes_between_members_as_percent_of_their_mean_size": 8.5}, "PBEsol against r²SCAN+rVV10": {"on_each_member's_sign": {"agree": 3, "disagree": 0}, "on_each_pair's_order": {"agree": 3, "disagree": 0}, "mean_difference": -0.457, "mean_absolute_difference_as_percent_of_the_mean_size": 10.7, "mean_absolute_difference_in_changes_between_members_as_percent_of_their_mean_size": 23.7}, "LDA against r²SCAN+rVV10": {"on_each_member's_sign": {"agree": 3, "disagree": 0}, "on_each_pair's_order": {"agree": 3, "disagree": 0}, "mean_difference": -0.497, "mean_absolute_difference_as_percent_of_the_mean_size": 11.7, "mean_absolute_difference_in_changes_between_members_as_percent_of_their_mean_size": 19.5}, "HSE06 against r²SCAN+rVV10": {"on_each_member's_sign": {"agree": 3, "disagree": 0}, "on_each_pair's_order": {"agree": 3, "disagree": 0}, "mean_difference": 1.14, "mean_absolute_difference_as_percent_of_the_mean_size": 26.8, "mean_absolute_difference_in_changes_between_members_as_percent_of_their_mean_size": 6.8}}}, {"quantity": "the barrier to uniform reversal by the tetragonal structure, in meV per formula unit", "methods_and_checks": ["DFT, from structures that the learned potential PET-MAD proposed. Each semilocal functional has its own relaxations, and any other method is a single point on those of r²SCAN+rVV10. A barrier is its top over the starting state, so it leaves out the larger climb from any lower structure on the way. Barriers have no measured values. The nearest checks against measurements follow, for r²SCAN+rVV10. The steepest slope of a uniform reversal's energy against its polarisation, on the route where it's least, against the coercive fields along c of (111) HfO2 films with Ce, Y or Zr: 7.7 times as large on 5 values (mark 50%). This missed our marks. Films switch by nuclei and moving walls."], "members": [{"member": "n = 0 (Hf32O64)", "r²SCAN+rVV10": 85.6, "r²SCAN": 84.6, "PBEsol": 79.8, "LDA": 78.9, "HSE06": 80.2, "RPA@r²SCAN": 83.9}, {"member": "n = 1 (Hf30La2O63)", "note": "Its own record lists a doubt. In LDA the band by the tetragonal structure settled on another way than in r²SCAN+rVV10, so its top (75.1 meV per formula unit) isn't counted as this route's barrier.", "r²SCAN+rVV10": 75.1, "r²SCAN": 70.6, "PBEsol": 68.1, "HSE06": 66.0}, {"member": "n = 2 (Hf28La4O62)", "note": "No value, as the reversed state distorted past our own limits for counting it as that phase, or changed its variant."}], "agreement": {"margin": 2.0, "all methods": {"on_each_member's_sign": {"agree": 2, "disagree": 0}, "on_each_pair's_order": {"agree": 1, "disagree": 0}}, "r²SCAN against r²SCAN+rVV10": {"on_each_member's_sign": {"agree": 2, "disagree": 0}, "on_each_pair's_order": {"agree": 1, "disagree": 0}, "mean_difference": -2.75, "mean_absolute_difference_as_percent_of_the_mean_size": 3.4, "mean_absolute_difference_in_changes_between_members_as_percent_of_their_mean_size": 33.3}, "PBEsol against r²SCAN+rVV10": {"on_each_member's_sign": {"agree": 2, "disagree": 0}, "on_each_pair's_order": {"agree": 1, "disagree": 0}, "mean_difference": -6.4, "mean_absolute_difference_as_percent_of_the_mean_size": 8.0}, "HSE06 against r²SCAN+rVV10": {"on_each_member's_sign": {"agree": 2, "disagree": 0}, "on_each_pair's_order": {"agree": 1, "disagree": 0}, "mean_difference": -7.25, "mean_absolute_difference_as_percent_of_the_mean_size": 9.0, "mean_absolute_difference_in_changes_between_members_as_percent_of_their_mean_size": 35.2}}}, {"quantity": "the barrier to uniform reversal across the cation planes, in meV per formula unit", "methods_and_checks": ["DFT, from structures that the learned potential PET-MAD proposed. Each semilocal functional has its own relaxations, and any other method is a single point on those of r²SCAN+rVV10. A barrier is its top over the starting state, so it leaves out the larger climb from any lower structure on the way. Barriers have no measured values. The nearest checks against measurements follow, for r²SCAN+rVV10. The steepest slope of a uniform reversal's energy against its polarisation, on the route where it's least, against the coercive fields along c of (111) HfO2 films with Ce, Y or Zr: 7.7 times as large on 5 values (mark 50%). This missed our marks. Films switch by nuclei and moving walls."], "members": [{"member": "n = 0 (Hf32O64)", "r²SCAN+rVV10": 167.7, "r²SCAN": 182.0, "PBEsol": 170.5, "LDA": 166.2, "HSE06": 200.1, "RPA@r²SCAN": 180.2}, {"member": "n = 1 (Hf30La2O63)", "r²SCAN+rVV10": 163.3, "r²SCAN": 174.7, "PBEsol": 162.4, "LDA": 159.7, "HSE06": 191.0}, {"member": "n = 2 (Hf28La4O62)", "note": "Its own record lists a doubt. On the route across the cation planes, in r²SCAN+rVV10, r²SCAN, PBEsol and LDA, an atom ends on another site than its own, as when it fills a vacancy. That hop is part of the route's energies and of the charge that it moves.", "r²SCAN+rVV10": 134.1, "r²SCAN": 141.5, "PBEsol": 134.6, "LDA": 135.0, "HSE06": 157.2}], "agreement": {"margin": 2.0, "all methods": {"on_each_member's_sign": {"agree": 3, "disagree": 0}, "on_each_pair's_order": {"agree": 3, "disagree": 0}}, "r²SCAN against r²SCAN+rVV10": {"on_each_member's_sign": {"agree": 3, "disagree": 0}, "on_each_pair's_order": {"agree": 3, "disagree": 0}, "mean_difference": 11.0, "mean_absolute_difference_as_percent_of_the_mean_size": 7.1, "mean_absolute_difference_in_changes_between_members_as_percent_of_their_mean_size": 20.5}, "PBEsol against r²SCAN+rVV10": {"on_each_member's_sign": {"agree": 3, "disagree": 0}, "on_each_pair's_order": {"agree": 3, "disagree": 0}, "mean_difference": 0.8, "mean_absolute_difference_as_percent_of_the_mean_size": 0.9, "mean_absolute_difference_in_changes_between_members_as_percent_of_their_mean_size": 11.0}, "LDA against r²SCAN+rVV10": {"on_each_member's_sign": {"agree": 3, "disagree": 0}, "on_each_pair's_order": {"agree": 3, "disagree": 0}, "mean_difference": -1.4, "mean_absolute_difference_as_percent_of_the_mean_size": 1.3, "mean_absolute_difference_in_changes_between_members_as_percent_of_their_mean_size": 13.4}, "HSE06 against r²SCAN+rVV10": {"on_each_member's_sign": {"agree": 3, "disagree": 0}, "on_each_pair's_order": {"agree": 3, "disagree": 0}, "mean_difference": 27.7, "mean_absolute_difference_as_percent_of_the_mean_size": 17.9, "mean_absolute_difference_in_changes_between_members_as_percent_of_their_mean_size": 27.7}}}, {"quantity": "the barrier on the lowest free path found, in meV per formula unit", "methods_and_checks": ["DFT, from structures that the learned potential PET-MAD proposed. Each semilocal functional has its own relaxations, and any other method is a single point on those of r²SCAN+rVV10. A barrier is its top over the starting state, so it leaves out the larger climb from any lower structure on the way. On a free path the rows of atoms needn't reverse in step, so its barrier depends on the cell's size. The main method is r²SCAN+rVV10. The other methods have only the saddle that is highest in the main one. Barriers have no measured values. The nearest checks against measurements follow, for r²SCAN+rVV10. The steepest slope of a uniform reversal's energy against its polarisation, on the route where it's least, against the coercive fields along c of (111) HfO2 films with Ce, Y or Zr: 7.7 times as large on 5 values (mark 50%). This missed our marks. Films switch by nuclei and moving walls."], "members": [{"member": "n = 0 (Hf32O64)", "r²SCAN+rVV10": 60.9, "r²SCAN": 65.4, "PBEsol": 60.0, "LDA": 59.7}, {"member": "n = 1 (Hf30La2O63)", "r²SCAN+rVV10": 53.2, "r²SCAN": 49.6, "PBEsol": 47.2, "LDA": 47.3, "HSE06": 44.8}, {"member": "n = 2 (Hf28La4O62)", "note": "Not every route had a reversed state to search towards. The free path began as the route across the cation planes. Its own record lists a doubt. On the route across the cation planes, in r²SCAN+rVV10, r²SCAN, PBEsol and LDA, an atom ends on another site than its own, as when it fills a vacancy. That hop is part of the route's energies and of the charge that it moves.", "r²SCAN+rVV10": 50.5, "r²SCAN": 48.6, "PBEsol": 46.5, "LDA": 50.2, "HSE06": 53.3}]}, {"quantity": "the polarisation that reverses by the tetragonal structure, in μC/cm²", "methods_and_checks": ["DFT, from structures that the learned potential PET-MAD proposed. Each semilocal functional has its own relaxations, and any other method is a single point on those of r²SCAN+rVV10. The nearest checks against measurements follow, for r²SCAN+rVV10. The polarisation by the tetragonal route, against spontaneous ones inferred from Y-doped HfO2 films: 12% off on 3 values (mark 20%). This met our marks. That polarisation, against √3 times the remanent one of (111) HfO2 films with Ce, Y or Zr: 2.1 times as large on 5 values (mark 20%); the changes are 46% off; 2 of 2 go the right way. This missed our marks. A remanent value counts only the part of a film that is polar and switches."], "members": [{"member": "n = 0 (Hf32O64)", "r²SCAN+rVV10": 53.9, "r²SCAN": 52.2, "PBEsol": 54.4, "LDA": 56.9}, {"member": "n = 1 (Hf30La2O63)", "r²SCAN+rVV10": 48.3, "r²SCAN": 46.4, "PBEsol": 48.6, "LDA": 51.0}, {"member": "n = 2 (Hf28La4O62)", "note": "No value, as the reversed state distorted past our own limits for counting it as that phase, or changed its variant."}], "agreement": {"margin": 0.3, "all methods": {"on_each_member's_sign": {"agree": 2, "disagree": 0}, "on_each_pair's_order": {"agree": 1, "disagree": 0}}, "r²SCAN against r²SCAN+rVV10": {"on_each_member's_sign": {"agree": 2, "disagree": 0}, "on_each_pair's_order": {"agree": 1, "disagree": 0}, "mean_difference": -1.8, "mean_absolute_difference_as_percent_of_the_mean_size": 3.5, "mean_absolute_difference_in_changes_between_members_as_percent_of_their_mean_size": 3.6}, "PBEsol against r²SCAN+rVV10": {"on_each_member's_sign": {"agree": 2, "disagree": 0}, "on_each_pair's_order": {"agree": 1, "disagree": 0}, "mean_difference": 0.4, "mean_absolute_difference_as_percent_of_the_mean_size": 0.8, "mean_absolute_difference_in_changes_between_members_as_percent_of_their_mean_size": 3.6}, "LDA against r²SCAN+rVV10": {"on_each_member's_sign": {"agree": 2, "disagree": 0}, "on_each_pair's_order": {"agree": 1, "disagree": 0}, "mean_difference": 2.85, "mean_absolute_difference_as_percent_of_the_mean_size": 5.6, "mean_absolute_difference_in_changes_between_members_as_percent_of_their_mean_size": 5.4}}}, {"quantity": "the polarisation that reverses across the cation planes, in μC/cm²", "methods_and_checks": ["DFT, from structures that the learned potential PET-MAD proposed. Each semilocal functional has its own relaxations, and any other method is a single point on those of r²SCAN+rVV10. The nearest checks against measurements follow, for r²SCAN+rVV10. The polarisation by the tetragonal route, against spontaneous ones inferred from Y-doped HfO2 films: 12% off on 3 values (mark 20%). This met our marks. That polarisation, against √3 times the remanent one of (111) HfO2 films with Ce, Y or Zr: 2.1 times as large on 5 values (mark 20%); the changes are 46% off; 2 of 2 go the right way. This missed our marks. A remanent value counts only the part of a film that is polar and switches."], "members": [{"member": "n = 0 (Hf32O64)", "r²SCAN+rVV10": 68.2, "r²SCAN": 69.3, "PBEsol": 67.7, "LDA": 67.4}, {"member": "n = 1 (Hf30La2O63)", "r²SCAN+rVV10": 66.9, "r²SCAN": 68.3, "PBEsol": 66.8, "LDA": 66.2}, {"member": "n = 2 (Hf28La4O62)", "note": "Its own record lists a doubt. On the route across the cation planes, in r²SCAN+rVV10, r²SCAN, PBEsol and LDA, an atom ends on another site than its own, as when it fills a vacancy. That hop is part of the route's energies and of the charge that it moves.", "r²SCAN+rVV10": 65.0, "r²SCAN": 67.0, "PBEsol": 65.5, "LDA": 64.7}], "agreement": {"margin": 0.3, "all methods": {"on_each_member's_sign": {"agree": 3, "disagree": 0}, "on_each_pair's_order": {"agree": 3, "disagree": 0}}, "r²SCAN against r²SCAN+rVV10": {"on_each_member's_sign": {"agree": 3, "disagree": 0}, "on_each_pair's_order": {"agree": 3, "disagree": 0}, "mean_difference": 1.5, "mean_absolute_difference_as_percent_of_the_mean_size": 2.2, "mean_absolute_difference_in_changes_between_members_as_percent_of_their_mean_size": 28.1}, "PBEsol against r²SCAN+rVV10": {"on_each_member's_sign": {"agree": 3, "disagree": 0}, "on_each_pair's_order": {"agree": 3, "disagree": 0}, "mean_difference": -0.0333, "mean_absolute_difference_as_percent_of_the_mean_size": 0.5, "mean_absolute_difference_in_changes_between_members_as_percent_of_their_mean_size": 31.2}, "LDA against r²SCAN+rVV10": {"on_each_member's_sign": {"agree": 3, "disagree": 0}, "on_each_pair's_order": {"agree": 3, "disagree": 0}, "mean_difference": -0.6, "mean_absolute_difference_as_percent_of_the_mean_size": 0.9, "mean_absolute_difference_in_changes_between_members_as_percent_of_their_mean_size": 15.6}}}]}